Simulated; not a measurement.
{"formula": "Cu2InAlSe4", "space_group": "I-42m", "property": "point defect", "of": {"defect": "Co on Cu's site"}, "method": {"name": "HSE06 supercell at one k-point, with the atoms held where r²SCAN left them after a search in PBEsol, and corrected for its size", "program": "VASP 6.6.1, with our DFT code for the band gap and the permittivities, and pydefect 0.10.1 for the correction", "known_error": "Twelve levels of V to Ni in five semiconductors, none an oxide or halide, lay 0.2 eV too near the valence band on average and up to 0.75."}, "notes": ["Charges from +4 to −2 were calculated, in a supercell of 48 atoms whose images lie 10.6 Å apart. There, at one mean-value k-point, away from Γ, VASP relaxed 36 defect structures with PBEsol, and then, with r²SCAN, the best at each charge that the defect held. A relaxation stops, often at its first step in the second functional, once it is predicted to gain under 4 meV more in the first or 8 meV in the second, and that gain is counted. One that runs out of steps may have up to 50 meV left. The size correction (after Kumagai and Oba) uses a static permittivity of 9.9 to 10.8 by axis, from our DFT code's perturbation theory with r²SCAN. That functional gives this crystal a direct gap of only 0.43 eV, so the permittivity is a rough one, from a coarse k-mesh that avoids the points of high symmetry.", "VASP then ran HSE06 on four of the defect's structures and on the perfect cell, with the atoms held. Those are the states that were stable in r²SCAN or might become so, with any other spin that lay lowest in PBEsol but that neither of the two could hold, and the hybrid hasn't tested any other charge. The valence-band top is the perfect cell's highest level, moved by r²SCAN's step from its k-point to the true top, and the gap of 1.2 eV is HSE06's by our DFT code.", "Where Co has a partly filled d or f shell, its levels are less sure, since its structures and spins come from semilocal functionals, and a hybrid too can misplace such a shell.", "Only the nearest neighbours are listed, so longer bonds may be left out.", "The remaining notes are on the crystal's structure and ground state.", "r²SCAN puts Cu's and Ag's filled d levels too high, so such a compound's gap is typically 0.6 to 1.1 eV too narrow, and can close."], "caution": "Some of these results are doubtful; see the notes after them.", "structure": {"cell": {"a": 5.694, "c": 11.354}, "sites": [["Cu", "4d", 0, 0.5, 0.25], ["In", "2a", 0, 0, 0], ["Al", "2b", 0, 0, 0.5], ["Se", "8i", 0.2341, 0.2341, 0.3673]], "relaxed_in": "r²SCAN", "starting_structure": "a calculated one from the Alexandria database"}, "values": {"host_band_gap_eV": 1.18, "stable_charges": [1, 0], "transition_levels": [{"charges": "+1/0", "above_valence_band_eV": 1.02, "below_conduction_band_eV": 0.16}]}, "ground_state": {"method": "r²SCAN", "program": "our DFT code", "energy_above_hull_meV_per_atom": 5, "magnetic_order": "none"}, "notes_on_the_results": {"notes": ["As the Fermi level rises through the gap, the defect's charge goes from +1 to 0. (+1/0) lies 1.02 eV above the valence-band top and 0.16 eV below the conduction-band bottom. No negative state was found to be stable in the gap.", "Counting from the valence-band top, the study from r²SCAN's energies, in the same gap, has (+1/0) at 0.95 eV.", "At a charge of +1, with three unpaired electrons and 92% of the atoms' spin on one Co, it has 4 Se at 2.42 Å, where Cu had 4 Se at 2.42 Å. At a charge of 0, with two unpaired electrons and 97% of the atoms' spin on one Co, it has 4 Se at 2.39 to 2.44 Å, where Cu had 4 Se at 2.42 Å.", "In HSE06 some of the charge is in a band at a charge of +4 and +2, so those are left out.", "Another form of this crystal is 1 meV per atom lower, so this one may be unstable to a distortion that this supercell can't hold."]}, "run_times": {"this_property": ["Our DFT code, r²SCAN single point (8 atoms, 75 k-points): 9 s on 4 vCPUs (Intel Xeon).", "Our DFT code, HSE06 single point with band energies (8 atoms, 75 k-points, bands at 1 k-point): 45 s on 16 vCPUs (Intel Xeon).", "Our DFT code, r²SCAN single point with band energies (8 atoms, 5×5×5 k-mesh, bands at 4 k-points): 9 s on 4 vCPUs (Intel Xeon).", "Our DFT code, r²SCAN DFPT permittivity and Born charges with their ground state (8 atoms, 75 k-points): 17 min on 4 vCPUs (Intel Xeon).", "Our DFT code, r²SCAN DFPT Γ-point phonons with their ground state (8 atoms, 75 k-points): 16 min on 16 vCPUs (Intel Xeon).", "pydefect, finite-size charge corrections, 39 runs: 2 to 5 s each on 4 vCPUs, summing to 1.8 min.", "Its runs, timed or not, include those on the perfect crystal, and the semilocal search for the defect's structures."]}}